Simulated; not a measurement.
{"formula": "CaZnGe", "space_group": "P-6m2", "property": "Seebeck coefficient against doping and temperature", "of": {"carriers": "holes"}, "method": {"name": "Boltzmann equation at a constant relaxation time, on r²SCAN's bands with spin–orbit coupling", "program": "The DFT code and BoltzTraP2 26.3.1", "known_error": "In our tests on six undoped semimetals at 300 K, it had the wrong sign in four, and missed the measured coefficients by 9 to 177 μV/K. In later tests with the DFT code on ScAs and WSi₂, whose bands overlap by over 1 eV, it had the right signs, and missed their small coefficients by up to 7 μV/K. Our only test on a doped crystal whose bands overlap by over 0.1 eV in r²SCAN was Cu₃SbSe₄, which is really a semiconductor, and there it missed measured coefficients by up to 340 μV/K. Our checks add no k-points between the lines that a note describes, so a value can occasionally be off by several times what they show, above all where many bands cross near an edge, as in a supercell."}, "notes": ["Each mass is that of one parabolic band with as many holes and the same conductivity or Seebeck coefficient. Those are of the holes alone, and count the undoped crystal's own among them.", "The values without an axis are for grains of all orientations side by side.", "While one sign of carrier conducts, the coefficient depends on how the relaxation time changes with energy, and not on its length. The second set of values has scattering in proportion to the density of states, which in doped crystals missed measurements by more, nearly always falling short, and sometimes had the wrong sign. Among undoped semimetals it had the measured sign in CoSi, NbP, NbAs, TaAs and ScAs, but on r²SCAN's bands not in Fe₂VAl.", "Doping only moves the Fermi level in the static crystal's bands, which is crude at 10²¹ per cm³. Phonon drag and polarons are left out, and whether the crystal can be so doped or so heated isn't calculated."], "caution": "Some of these results are doubtful; see the notes after them.", "structure": {"cell": {"a": 4.229, "c": 12.68}, "sites": [["Ca", "1a", 0, 0, 0], ["Ca", "2g", 0, 0, 0.3347], ["Zn", "1d", "1/3", "2/3", 0.5], ["Zn", "2i", "2/3", "1/3", 0.1663], ["Ge", "1f", "2/3", "1/3", 0.5], ["Ge", "2h", "1/3", "2/3", 0.1718]], "relaxed_in": "r²SCAN", "starting_structure": "a calculated one from the Open Quantum Materials Database"}, "values": {"net_doping_per_cm3": [1e+18, 1e+19, 1e+20, 1e+21], "seebeck_coefficient_microvolt_per_K": {"300 K": [-11, -11, -11, 5], "600 K": [-7, -7, -6, 11], "900 K": [3, 3, 4, 21]}, "seebeck_coefficient_with_scattering_by_density_of_states_microvolt_per_K": {"300 K": [29, 30, 37, 57], "600 K": [66, 66, 68, 47], "900 K": [63, 63, 63, 41]}, "seebeck_coefficient_by_axis_microvolt_per_K": {"a": {"300 K": [-6, -6, -6, 8], "600 K": [-1, -1, 0, 16], "900 K": [9, 9, 10, 25]}, "c": {"300 K": [-43, -43, -47, -51], "600 K": [-57, -57, -60, -68], "900 K": [-53, -54, -56, -47]}}, "conductivity_over_relaxation_time_1e18_per_ohm_m_s": {"300 K": [97, 97, 95, 90], "600 K": [97, 97, 97, 97], "900 K": [100, 100, 100, 100]}, "conductivity_over_relaxation_time_by_axis_1e18_per_ohm_m_s": {"a": {"300 K": [130, 130, 130, 130], "600 K": [130, 130, 130, 140], "900 K": [140, 140, 140, 150]}, "c": {"300 K": [34, 34, 32, 16], "600 K": [31, 30, 29, 17], "900 K": [28, 28, 27, 19]}}, "undoped_seebeck_coefficient_microvolt_per_K": {"300 K": -11, "600 K": -7, "900 K": 3}, "undoped_seebeck_coefficient_with_scattering_by_density_of_states_microvolt_per_K": {"300 K": 29, "600 K": 66, "900 K": 63}, "undoped_seebeck_coefficient_by_axis_microvolt_per_K": {"a": {"300 K": -6, "600 K": -1, "900 K": 9}, "c": {"300 K": -43, "600 K": -57, "900 K": -53}}, "undoped_conductivity_over_relaxation_time_1e18_per_ohm_m_s": {"300 K": 97, "600 K": 97, "900 K": 100}, "undoped_conductivity_over_relaxation_time_by_axis_1e18_per_ohm_m_s": {"a": {"300 K": 130, "600 K": 130, "900 K": 140}, "c": {"300 K": 34, "600 K": 31, "900 K": 28}}, "undoped_carriers_of_each_sign_per_cm3": {"300 K": 8.1e+20, "600 K": 8.6e+20, "900 K": 9.4e+20}, "fermi_level_below_the_valence_band_top_eV": {"300 K": [0.76, 0.76, 0.77, 0.85], "600 K": [0.77, 0.77, 0.78, 0.87], "900 K": [0.78, 0.78, 0.79, 0.89]}, "conductivity_mass_in_electron_masses": {"300 K": [0.33, 0.33, 0.33, 0.36], "600 K": [0.34, 0.34, 0.34, 0.38], "900 K": [0.35, 0.35, 0.36, 0.4]}, "seebeck_mass_in_electron_masses": {"300 K": [0.46, 0.47, 0.47, 0.55], "600 K": [0.49, 0.49, 0.5, 0.55], "900 K": [0.53, 0.53, 0.53, 0.61]}, "highest_power_factor_over_relaxation_time_1e10_W_per_m_K2_s": {"300 K": 0.23, "600 K": 1.2, "900 K": 4.4}, "doping_at_that_power_factor_per_cm3": {"300 K": 1e+21, "600 K": 1e+21, "900 K": 1e+21}, "seebeck_coefficient_at_that_power_factor_microvolt_per_K": {"300 K": 5, "600 K": 11, "900 K": 21}, "overlap_of_these_bands_eV": 0.86}, "ground_state": {"method": "r²SCAN", "program": "dft", "energy_above_hull_meV_per_atom": 19, "magnetic_order": "none"}, "notes_on_the_results": {"notes": ["The undoped crystal's own electrons and holes change the coefficient by 10 μV/K or more up to 10²¹ per cm³ at 300 K, up to 10²¹ at 600 K and up to 10²¹ at 900 K, and the second set's often at heavier doping and lower temperature too. Those values, of which some even have their sign reversed, hang on the overlap, and on giving electrons and holes the same relaxation time. r²SCAN can close a real gap. HSE06 gives these bands no gap.", "The bands have an overlap of 0.86 eV, against an overlap of 0.79 eV without spin–orbit coupling. A narrow gap or an overlap can change much with the method, and these results with it.", "The sums count the calculated bands' states within 1.2 eV of the band edges, with BoltzTraP2's limit on the Fermi function's argument (fd._FD_XMAX) set to 60. For the second set, our script finds the mean squared velocity at each energy in bins of 0.005 meV, on up to eight randomly shifted k-meshes.", "BoltzTraP2 interpolated the bands from 961 k-points that symmetry leaves distinct, and misses further points in and around the overlap by about 1 meV. The crystal's lattice planes lie up to 12.7 Å apart, so each k-point near a band edge was put on a line of 12 across the zone, at right angles to those planes. As a check, the sums were repeated with lines of half as many, and with a Fourier series that is smoother from one line to the next, and on a coarser mesh of the interpolated bands, each time with other random shifts. That changes the given tables of Seebeck coefficients and conductivities by 1% or less, with a coefficient's size taken as at least 86 μV/K and at most 500.", "If the real crystal has a gap, even HSE06 may leave it too narrow or closed, since the structure was relaxed without one, which can move the bonds that set it.", "The undoped values hang on the overlap, and the coefficient above all on the assumption that electrons and holes have the same relaxation time. At 300 and 600 K the two sets disagree even in its sign, so the bands alone don't settle it.", "The highest power factor is sought among the dopings of 10¹⁷ to 10²¹ per cm³ that give the coefficient the carriers' own sign, and leave the Fermi level within 0.5 eV of the overlap. At 300, 600 and 900 K it is still rising at one of those limits. At 300, 600 and 900 K its coefficient is under 100 μV/K in size, so the carriers' own conduction of heat would leave a poor thermoelectric.", "The remaining notes are on the crystal's structure and ground state.", "The crystal lies 19 meV per atom above another structure of this formula, one from the Materials Project in space group P6_3/mmc."]}, "run_times": {"this_property": ["r²SCAN+SOC single point with band energies, 4 runs (9 atoms, 400 k-points): from 17 s (bands at 24 k-points) to 82 s (bands at 247 k-points) on 16 vCPUs (AMD EPYC), summing to 3.8 min.", "r²SCAN+SOC single point with band energies, 2 runs (9 atoms, 400 k-points): 4.8 min (bands at 166 k-points) and 16 min (bands at 167 k-points) on 4 vCPUs (Intel Xeon).", "BoltzTraP2, band interpolation and Boltzmann transport, 4 runs (9 atoms, 24 bands): from 66 s to 2.8 min (both of those: 961 irreducible k-points) on 4 vCPUs (AMD EPYC), summing to 7.1 min.", "Together these used 2.9 vCPU-hours."]}}